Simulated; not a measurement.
{"formula": "ErAu4", "space_group": "I4/m", "property": "Bader charges", "method": {"name": "r²SCAN, with Bader's analysis of the density", "program": "our DFT code", "known_error": "In our tests on ten compounds of lanthanides with 4f in the core, our DFT code's charge on the lanthanide was 0.03 to 0.08 e higher than VASP's, and no other element's differed by more."}, "notes": ["A Bader charge is not an oxidation state: in a salt it's usually smaller, and in an alloy it also counts how the atoms share the space.", "Our own script averages the atoms' charges, and gives any maximum of the density on a bond between two like atoms of a non-metal or metalloid to those atoms.", "Electrons between the atoms, as in an electride, count as an atom's unless the density has a maximum there.", "The values leave out spin–orbit coupling.", "The remaining notes are on the crystal's structure and ground state.", "Er is calculated as trivalent, with its 4f electrons held in the core, so their moment and levels are left out. Its PAW file is pslibrary's, regenerated with an added f projector that was set by agreement with VASP.", "The ground state's values with spin–orbit coupling are our DFT code's without it, plus the changes that VASP finds in r²SCAN, since our DFT code can't add it with our PAW files that hold 4f electrons in the core."], "structure": {"cell": {"a": 6.716, "c": 4.157}, "sites": [["Er", "2a", 0, 0, 0], ["Au", "8h", 0.1994, 0.3996, 0]], "relaxed_in": "r²SCAN", "starting_structure": "a calculated one from the Materials Project"}, "values": {"mean_charges_e": {"Er": 1.77, "Au": -0.44}, "mean_basin_volumes_Å3": {"Er": 13.7, "Au": 20.0}}, "ground_state": {"method": "r²SCAN", "program": "our DFT code", "energy_above_hull_meV_per_atom": 0, "magnetic_order_without_4f_moments": "none"}, "run_times": {"this_property": ["Our DFT code, r²SCAN single point with Bader charges (5 atoms, 1,215 k-points): 16 s on 4 vCPUs (AMD EPYC)."]}}